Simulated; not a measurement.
{"material": "A free film of antipolar orthorhombic (Pbca) HfO2 with (201) faces, 8 layers of cations thick, at its crystal's own lattice, with 6 × (H2O taken up) on each face of the cell", "series": ["A free film of antipolar orthorhombic (Pbca) HfO2 with (201) faces, 8 layers of cations thick, at its crystal's own lattice, with both faces ended alike. What changes is the ending.", "A free film of antipolar orthorhombic (Pbca) HfO2 with (201) faces, 8 layers of cations thick, at its crystal's own lattice, with n × (H2O taken up) on each face of the cell. What changes is the number n.", "A free film of a compound in the phase antipolar orthorhombic (Pbca) with (201) faces, 8 layers of cations thick, at its crystal's own lattice, with 6 × (H2O taken up) on each face of the cell. What changes is the compound."], "method": "Plane-wave PAW DFT in VASP 6.6.1, with static nuclei and a 600 eV cutoff, on a neutral periodic film of Hf32O76H24 with 14 Å of vacuum and a dipole correction. It was cut from the crystal's r²SCAN+rVV10 structure (indexed on a cell of 9.976, 5.215 and 5.042 Å at 90.0°, 90.0° and 90.0°), with a face of 5.215 × 14.184 Å at 90.0°. Energies are on a 2×1 k-mesh that is shifted off Γ. Levels are on a 2×2 one with Γ, which can miss a band's edge, and so are HSE06's energies, as differences from r²SCAN+rVV10's. One-shot HSE06 is HSE06's energy and levels on r²SCAN+rVV10's orbitals, without self-consistency. There is no vibrational energy, substrate or electrode. The learned potential PET-MAD, with an electrostatic term of ours, relaxed 4100 arrangements of a face on 5 cuts of the crystal, with the inside held, and then 128 whole films. It also relaxed 8 starts made from the forms that like films take at another thickness or strain, in a smaller cell or in a like compound. With steps from PET-MAD, r²SCAN+rVV10 relaxed 11 structures, and this is the lowest that keeps the phase. The others ended +0.00, +0.01, +0.05, +0.06, +0.08, +0.10, +0.17, +0.25, +0.27 and +0.35 eV from it. No larger cell was searched, and no other phase unless this film or a like one fell into it. Every atom was free, with no symmetry. The other functionals' values are single points on that structure and on its crystal's. By our own marks, a film keeps its phase if at most a twentieth of its middle layers' bonds break, as few are new, and as vectors they lie within 0.35 Å of the crystal's on average. A bond that moves by over 1.2 Å counts as broken.", "known_errors": ["r²SCAN+rVV10's adsorption energies of water, with no vibrations, against 10 heats measured on oxides' powders: 39% off on average (our mark is 25%), and 10 are too large in size; the changes between them are 59% off (mark 50%), and 26 of 33 go the right way. This missed our marks.", "r²SCAN+rVV10's adsorption energies of water and ammonia, with no vibrations, against 6 from thermal desorption off single faces of TiO2 and MgO: 24% off on average (our mark is 25%), and 5 are too large in size; the changes between them are 40% off (mark 50%), and 6 of 6 go the right way. This met our marks.", "r²SCAN+rVV10's surface energies with water, against 7 measured on powders: 62% off on average (our mark is 25%), and 0 are too large in size; the changes between them are 92% off (mark 50%), and 13 of 17 go the right way. This missed our marks.", "The crystals' ionisation energies in HSE06, one-shot or self-consistent, against 9 from photoemission on oxides and GaN: 7% off on average (our mark is 10%), and 3 are too large in size; the changes between them are 71% off (mark 50%), and 24 of 27 go the right way. This missed our marks.", "A search with twice the effort, from another seed, found a lower form, by over 0.02 J/m², in 3 of 34 films with an ending or moved ions that keep their phase. The largest gain was 0.09 J/m², or 8% of their mean surface energy.", "The records give the forms so found, but a film with no such start may have missed as much.", "With hydrogen on the faces, the levels depend on which of several nearly tied arrangements is lowest. In 33 of our first 94 watered films with several forms, those within 0.1 eV of each other differed by over 0.5 eV in the vacuum's step, and by up to 1.9 eV, or 30% of an ionisation energy.", "In PBEsol, Quantum ESPRESSO's energies for each area differ from VASP's by 1.1% on average, in 82 of our bare films.", "On average over the 348 of our bare HfO2 films that had both, one-shot HSE06 differs from self-consistent HSE06 by 0.3% in the energy for each area, +0.05 eV (+0.6%) in the ionisation energy and +0.13 eV (+2.5%) in the gap.", "Another code, our DFT code, with its own PAW files, puts the polar, antipolar and tetragonal crystals' r²SCAN+rVV10 energies over the monoclinic's within 2.1 meV per cation of VASP's, and within 3.5%."], "doubts": ["Some of these results are doubtful; see the notes after them."], "thickness_at_the_crystal's_density_nm": 1.42, "r²SCAN+rVV10_phase": "Of the 162 bonds that its middle has as cut, it has broken 0, and it has made 0 new. As vectors they lie 0.06 Å from the crystal's. The coordination there is 6.9. So it keeps its phase.", "energies": {"about": "The film's energy over that of its crystal and the gases, for the area of its two faces, so it's their mean. The cell takes up 12 H2O, as free molecules at 0 K.", "surface_energy_J_per_m2": {"r²SCAN+rVV10": -0.052, "r²SCAN": -0.127, "PBEsol": -0.192, "LDA": -0.444, "one-shot HSE06": -0.047}, "the_compound's_usual_phase": "monoclinic (P2₁/c)", "the_film's_energy_over_that_phase's_crystal_and_the_gases_meV_per_cation": {"r²SCAN+rVV10": 9.1, "r²SCAN": 7.6, "PBEsol": -13.2, "LDA": -99.3, "one-shot HSE06": 43.4}, "its_own_crystal's_part_of_that_meV_per_cation": {"r²SCAN+rVV10": 24.0, "r²SCAN": 44.1, "PBEsol": 42.3, "LDA": 28.9, "one-shot HSE06": 56.9}, "coverage": "8.11 × (H2O taken up) per nm²", "energy_of_the_change_from_the_bare_film_eV": {"for": "each (H2O taken up)", "r²SCAN+rVV10": -1.571, "r²SCAN": -1.432, "PBEsol": -1.387, "LDA": -1.768, "one-shot HSE06": -1.265, "methods_agree_on_the_sign": "yes"}}, "r²SCAN+rVV10_stress": {"about": "The film's stress beyond its crystal's, as the mean of its two faces. It's positive where a face would shrink, and x is along the cell's first axis.", "surface_stress_N_per_m": {"xx": -0.58, "yy": 0.58, "xy": 0.0}}, "levels_eV": {"the_top's_vacuum_over_the_bottom's": {"r²SCAN+rVV10": 0.0, "r²SCAN": 0.0, "PBEsol": 0.0, "LDA": 0.0}, "about_the_edges": "Against the vacuum beside each face. The film's own edges are its last filled and first empty levels, wherever in the film they lie. The crystal's edges are those of the bulk, placed by the mean potential at the middle layers' cations, so they leave out surface states and confinement.", "the_film's_own_edges": {"r²SCAN+rVV10": {"top": {"ionisation_energy": 6.65, "electron_affinity": 1.83}, "bottom": {"ionisation_energy": 6.65, "electron_affinity": 1.83}, "gap": 4.82}, "one-shot HSE06": {"top": {"ionisation_energy": 7.42, "electron_affinity": 1.34}, "bottom": {"ionisation_energy": 7.42, "electron_affinity": 1.34}, "gap": 6.09}}, "the_crystal's_edges": {"r²SCAN+rVV10": {"top": {"ionisation_energy": 6.79, "electron_affinity": 1.9}, "bottom": {"ionisation_energy": 6.79, "electron_affinity": 1.9}, "gap": 4.9}, "one-shot HSE06": {"top": {"ionisation_energy": 7.55, "electron_affinity": 1.4}, "bottom": {"ionisation_energy": 7.55, "electron_affinity": 1.4}, "gap": 6.15}}, "change_in_the_crystal's_ionisation_energy_from_the_bare_film_as_the_faces'_mean": {"r²SCAN+rVV10": 0.26, "one-shot HSE06": 0.27, "methods_agree_on_the_sign": "yes"}}, "r²SCAN+rVV10_structure": {"about": "Coordinations are Hoppe's effective ones, with their weighted bond lengths. An anion's charge is Bader's, with its hydrogens'. A face's anions are those down to 1.2 Å under its outer layer of cations.", "space_group_within_0.05_A": "P2_1", "its_cut_leaves_two_like_faces": true, "the_crystal": {"coordination": 6.9, "bond_A": 2.132, "bader_charge_e": 2.66, "anions": ["8 O on 3 cations at 2.10 Å, -1.33 e", "8 O on 4 cations at 2.17 Å, -1.34 e"]}, "layers_of_cations_from_the_top": {"coordination": [6.3, 6.9, 6.9, 6.9, 6.8, 6.9, 6.9, 6.3], "bond_A": [2.106, 2.133, 2.132, 2.133, 2.133, 2.132, 2.133, 2.106], "bader_charge_e": [2.65, 2.67, 2.66, 2.66, 2.66, 2.66, 2.67, 2.65]}, "spacings_between_them_A": [1.666, 1.818, 1.761, 1.786, 1.761, 1.818, 1.666], "their_changes_from_the_crystal's_percent": [-6.0, 2.6, -0.7, 0.7, -0.7, 2.6, -6.1], "each_face's_anions_and_any_foreign_ones_inside": {"top": ["6 O on 3 cations at 2.09 Å, -1.30 e", "3 OH on 1 cation at 2.06 Å, -0.69 e", "3 OH on 2 cations at 2.17 Å, -0.69 e", "1 OH2 on 0 cations, +0.01 e", "2 OH2 on 1 cation at 2.23 Å, +0.01 e"], "bottom": ["6 O on 3 cations at 2.09 Å, -1.30 e", "3 OH on 1 cation at 2.06 Å, -0.69 e", "3 OH on 2 cations at 2.17 Å, -0.69 e", "1 OH2 on 0 cations, +0.01 e", "2 OH2 on 1 cation at 2.23 Å, +0.01 e"]}, "cell_A": [[5.215, 0.0, 0.0], [0.0, 14.184, 0.0], [0.0, 0.0, 31.6]], "fractional_positions": {"H": "0.8270 0.3672 0.7791; 0.8694 0.1072 0.7769; 0.0978 0.6296 0.7744; 0.7316 0.4714 0.7702; 0.6380 0.6022 0.7692; 0.0902 0.7803 0.7547; 0.1009 0.2694 0.7501; 0.4292 0.5393 0.7478; 0.3371 0.8492 0.7445; 0.5490 0.9468 0.7339; 0.4898 0.3065 0.7186; 0.4465 0.7250 0.7147; 0.9461 0.4330 0.2853; 0.9894 0.8516 0.2813; 0.0484 0.2114 0.2661; 0.8365 0.3089 0.2554; 0.9288 0.6187 0.2521; 0.6000 0.8887 0.2499; 0.5895 0.3778 0.2452; 0.1376 0.5558 0.2307; 0.2310 0.6868 0.2297; 0.5971 0.5284 0.2255; 0.3670 0.0508 0.2232; 0.3258 0.7910 0.2209", "O": "0.5167 0.5517 0.7750; 0.8736 0.4242 0.7644; 0.9424 0.1565 0.7601; 0.9958 0.6650 0.7545; 0.1457 0.8452 0.7468; 0.6245 0.8849 0.7302; 0.1524 0.2870 0.7216; 0.2349 0.5119 0.7031; 0.2223 0.0139 0.7020; 0.6396 0.3150 0.7005; 0.7390 0.5291 0.6941; 0.7559 0.0394 0.6892; 0.3745 0.7015 0.6886; 0.8596 0.7629 0.6764; 0.3677 0.1596 0.6621; 0.2613 0.8826 0.6473; 0.2419 0.3814 0.6470; 0.8773 0.1994 0.6443; 0.7644 0.4076 0.6358; 0.7392 0.9074 0.6349; 0.1383 0.5908 0.6321; 0.6462 0.6314 0.6209; 0.1246 0.0300 0.6071; 0.2388 0.7568 0.5901; 0.6218 0.0722 0.5901; 0.2612 0.2577 0.5883; 0.3801 0.4653 0.5800; 0.7591 0.7790 0.5795; 0.7403 0.2823 0.5780; 0.8765 0.5053 0.5600; 0.3754 0.9037 0.5516; 0.8734 0.9441 0.5340; 0.2622 0.6306 0.5334; 0.2372 0.1309 0.5325; 0.7368 0.6526 0.5230; 0.7602 0.1541 0.5228; 0.1261 0.3419 0.5226; 0.6215 0.3800 0.5035; 0.1216 0.7780 0.4964; 0.6261 0.8162 0.4774; 0.2602 0.0040 0.4772; 0.2367 0.5055 0.4770; 0.7371 0.0271 0.4675; 0.7621 0.5274 0.4666; 0.3733 0.2140 0.4660; 0.8752 0.2544 0.4484; 0.3763 0.6528 0.4399; 0.2402 0.8758 0.4220; 0.2587 0.3791 0.4204; 0.8799 0.6927 0.4199; 0.7610 0.9004 0.4117; 0.1215 0.0858 0.4099; 0.7385 0.4013 0.4099; 0.6243 0.1281 0.3929; 0.1460 0.5267 0.3790; 0.6381 0.5673 0.3679; 0.2389 0.2507 0.3651; 0.2641 0.7505 0.3642; 0.3770 0.9587 0.3557; 0.7416 0.7767 0.3530; 0.7609 0.2755 0.3526; 0.8674 0.9985 0.3378; 0.3594 0.3952 0.3236; 0.8741 0.4566 0.3113; 0.2556 0.1188 0.3108; 0.2386 0.6290 0.3059; 0.1390 0.8430 0.2995; 0.7220 0.1442 0.2979; 0.7345 0.6462 0.2969; 0.6518 0.8712 0.2784; 0.1240 0.2733 0.2699; 0.6451 0.3129 0.2532; 0.4952 0.4930 0.2454; 0.4405 0.0015 0.2400; 0.3729 0.7340 0.2355; 0.0163 0.6064 0.2249", "Hf": "0.0328 0.1400 0.6979; 0.9657 0.4061 0.6946; 0.9480 0.9098 0.6933; 0.9990 0.6341 0.6910; 0.4654 0.5131 0.6463; 0.4609 0.0190 0.6461; 0.5384 0.2743 0.6369; 0.5394 0.7761 0.6367; 0.0388 0.8912 0.5872; 0.0396 0.3881 0.5862; 0.9635 0.1488 0.5824; 0.9650 0.6467 0.5800; 0.4633 0.7634 0.5305; 0.4639 0.2609 0.5292; 0.5338 0.0239 0.5272; 0.5330 0.5191 0.5261; 0.0329 0.6390 0.4739; 0.0337 0.1342 0.4727; 0.9640 0.8971 0.4708; 0.9632 0.3946 0.4695; 0.4647 0.5114 0.4199; 0.4634 0.0093 0.4176; 0.5394 0.7699 0.4138; 0.5385 0.2669 0.4127; 0.0391 0.3820 0.3633; 0.0381 0.8838 0.3630; 0.9605 0.1390 0.3539; 0.9650 0.6450 0.3537; 0.4986 0.5240 0.3089; 0.4477 0.2483 0.3067; 0.4653 0.7520 0.3054; 0.5324 0.0181 0.3020"}}, "notes_on_the_results": {"doubts": ["Some of its molecules are on no cation, and can turn at little cost, so its levels and the vacuum's step are those of just one of many nearly tied arrangements."]}, "run_times": ["a crystal's r²SCAN+rVV10 relaxation in VASP, with steps from PET-MAD, 2 runs (12 to 24 atoms): 473 to 482 s each on 16 vCPUs (AMD EPYC).", "a search of the faces with the learned potential PET-MAD, 14 runs (96 to 132 atoms): 369 to 2,608 s each on 16 vCPUs (AMD EPYC, Intel Xeon).", "a film's r²SCAN+rVV10 relaxation in VASP, with steps from PET-MAD, 17 runs (96 to 132 atoms): 630 to 2,302 s each on 32 vCPUs (AMD EPYC, Intel Xeon).", "relaxations with the learned potential PET-MAD, 6 runs (96 to 132 atoms): 47 to 173 s each on 8 vCPUs (AMD EPYC).", "a film's single points in VASP, in r²SCAN+rVV10, r²SCAN, PBEsol and the LDA, with Bader's charges by critic2, 2 runs (96 to 132 atoms): 2,401 to 4,337 s each on 32 vCPUs (AMD EPYC, Intel Xeon).", "a film's one-shot HSE06 single point in VASP, after one in r²SCAN+rVV10, 2 runs (96 to 132 atoms): 3,210 to 4,955 s each on 32 vCPUs (AMD EPYC, Intel Xeon).", "a crystal's single points in VASP, in r²SCAN+rVV10, r²SCAN, PBEsol and the LDA, with Bader's charges by critic2, 3 runs (12 to 24 atoms): 176 to 378 s each on 16 vCPUs (AMD EPYC).", "a crystal's one-shot HSE06 single point in VASP, after one in r²SCAN+rVV10, 2 runs (24 atoms): 238 to 695 s each on 16 vCPUs (AMD EPYC).", "a crystal's one-shot HSE06 single point in VASP, after one in r²SCAN+rVV10 (12 atoms): 135 s on 8 vCPUs (AMD EPYC).", "a molecule's r²SCAN+rVV10 relaxation in VASP, and its single points in the other functionals (3 atoms): 457 s on 16 vCPUs (AMD EPYC)."]}